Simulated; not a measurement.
{"formula": "NaMnCm3Ti3O12", "space_group": "P1", "property": "relaxed structure and formation energy", "method": {"name": "r²SCAN+U (U = 1.7 eV on Mn and 1.4 eV on Ti)", "program": "dft", "known_error": "On oxides and halides with a U in our tests, it missed measured formation enthalpies by 0.03 eV per atom and volumes by 1% on average."}, "notes": ["One compound that might be among its lowest competing phases, Na₅Mn₆Cm₁₁Ti₁₀O₄₈ (structure by analogy, space group P1, with 80 atoms in its primitive cell), went uncalculated, so the energy above the hull may be too low.", "DFT took every step of the relaxation. No distortion of lower symmetry was looked for, except any that an order of spins or orbitals brings, so the crystal may be unstable against one.", "The values with spin–orbit coupling rest on a further run, with no atom moved and the spins started along c. All the others leave it out. With Pa to Cm we haven't tested the coupling's effect on the formation energy against measurement, and it can differ much between functionals and between programs.", "The hull is built from a list of measured and predicted phases of these elements, in the same method. Most of those were relaxed by a learned potential and then loosely by DFT, which in a few left the potential's cell as it was.", "The energies of the metals with a U, and of O₂, F₂ and Cl₂, each have a shift that is fitted to measured formation enthalpies.", "The density takes Cm's mass number as 247.", "A label such as Cm1 counts that element's sites, in the structure's order.", "Our list of phases has no other structure of this formula, so none was compared.", "Nearly all the compounds of Cm from which the hull is built are copies of like elements' compounds, so a missing competing phase is likelier than usual.", "Curium has no stable isotope, so this crystal is radioactive.", "Its gap is called direct or indirect in the zone of the magnetic cell, which is twice as large as the crystal's primitive cell and folds its bands.", "In our tests on oxides, the gap in r²SCAN with a U missed measured ones by 0.5 eV on average, and was about as often too wide as too narrow.", "r²SCAN+U can choose the wrong magnetic order, or give one to a crystal that really has none."], "caution": "Some of these results are doubtful; see the notes after them.", "values": {"formation_energy_eV_per_atom": -3.251, "energy_above_hull_meV_per_atom": 11, "band_gap_eV": 1.06, "gap_is_direct": false, "least_direct_gap_eV": 1.1, "density_g_per_cm3": 8.08, "volume_Å3_per_atom": 11.87, "magnetic_order": "antiferromagnetic", "kind_of_order_is_decided_in_this_method": true, "net_moment_μB_per_formula_unit": 0.0, "formation_energy_with_spin_orbit_eV_per_atom": -3.239, "band_gap_with_spin_orbit_eV": 1.06, "dimensions_of_bonding": 3, "is_polar": true, "nearest_neighbours_Å": {"Ti–O": 1.84, "Mn–O": 2.08, "Na–O": 2.29, "Cm–O": 2.31}, "neighbours": {"Na": "8 O at 2.29 to 2.87 Å [2 more O at 3.19 Å]", "Mn": "6 O at 2.08 to 2.17 Å [MnO₆ octahedron, angles 85 to 96°]", "Cm1 and Cm3": "8 O at 2.31 to 2.83 Å [1 more O at 3.14 to 3.19 Å]", "Cm2": "8 O at 2.34 to 2.71 Å [1 more O at 3.16 Å]", "Ti1, Ti2 and Ti3": "6 O at 1.84 to 2.16 Å [TiO₆ octahedron, uneven bonds, angles 84 to 99°]", "O1": "2 Ti at 1.95 and 1.97 Å (152° apart), 1 Cm at 2.38 Å and 1 Na at 2.53 Å", "O2 and O9": "1 Ti at 1.90 to 1.94 Å, 1 Mn at 2.09 to 2.14 Å, 2 Cm at 2.31 to 2.54 Å and 1 Na at 2.81 to 2.84 Å", "O3": "2 Ti at 1.91 and 2.15 Å (148° apart), 2 Cm at 2.46 and 2.53 Å and 1 Na at 2.87 Å", "O4": "2 Ti at 1.98 and 2.13 Å (153° apart) and 3 Cm (1 at 2.46, 1 at 2.56 and 1 at 2.83 Å)", "O5": "1 Ti at 1.96 Å, 1 Mn at 2.16 Å and 3 Cm (1 at 2.34, 1 at 2.54 and 1 at 2.68 Å)", "O6": "1 Ti at 1.84 Å, 1 Mn at 2.08 Å, 1 Na at 2.29 Å and 1 Cm at 2.37 Å", "O7": "1 Ti at 1.97 Å, 1 Mn at 2.17 Å and 2 Cm at 2.33 and 2.42 Å", "O8": "2 Ti at 1.98 and 1.99 Å (146° apart), 2 Cm at 2.42 and 2.71 Å and 1 Na at 2.78 Å", "O10": "2 Ti at 1.90 and 2.10 Å (158° apart), 1 Na at 2.45 Å and 2 Cm at 2.52 and 2.83 Å", "O11": "1 Ti at 1.93 Å, 1 Mn at 2.11 Å, 1 Na at 2.35 Å and 2 Cm at 2.55 and 2.60 Å", "O12": "2 Ti at 1.96 and 2.16 Å and 2 Cm at 2.34 and 2.42 Å"}, "shortest_distances_of_other_pairs_Å": {"Mn–Cm": 3.09, "Cm–Ti": 3.13, "Na–Ti": 3.17, "Na–Mn": 3.26, "Na–Cm": 3.7, "Mn–Ti": 3.76, "Ti–Ti": 3.8, "Cm–Cm": 3.8}, "lowest_mixture_of_other_formulas": [{"formula": "MnCm2TiO6", "space_group": "P2_1/c", "share_of_atoms": 0.5, "formation_energy_eV_per_atom": -3.268, "structure_is_by_analogy": true}, {"formula": "NaCmTi2O6", "space_group": "Pmn2_1", "share_of_atoms": 0.5, "formation_energy_eV_per_atom": -3.256, "structure_is_by_analogy": true}], "energy_above_that_mixture_meV_per_atom": 11}, "structure": {"cell": {"a": 5.421, "b": 5.623, "c": 7.787, "alpha": 89.95, "beta": 90.09, "gamma": 90.09}, "sites": [["Na", "1a", -0.0004, 0.0163, 0.006], ["Mn", "1a", 0.5057, 0.9896, 0.243], ["Cm", "1a", 0.016, 0.9274, 0.4897], ["Cm", "1a", 0.4903, 0.4296, 0.4943], ["Cm", "1a", 0.5199, 0.5479, 0.008], ["Ti", "1a", 0.0085, 0.4713, 0.7501], ["Ti", "1a", 0.0028, 0.4785, 0.2384], ["Ti", "1a", 0.5192, 0.986, 0.7604], ["O", "1a", 0.0911, 0.4566, 0.9961], ["O", "1a", 0.1955, 0.2064, 0.3106], ["O", "1a", 0.208, 0.2036, 0.6946], ["O", "1a", 0.2841, 0.6932, 0.7004], ["O", "1a", 0.2889, 0.6769, 0.2977], ["O", "1a", 0.415, 0.9554, 0.9839], ["O", "1a", 0.5968, 0.0122, 0.5146], ["O", "1a", 0.6988, 0.2893, 0.7937], ["O", "1a", 0.6999, 0.3094, 0.216], ["O", "1a", 0.7836, 0.7692, 0.7946], ["O", "1a", 0.814, 0.7658, 0.2105], ["O", "1a", 0.9143, 0.5085, 0.5083]], "relaxed_in": "r²SCAN+U (U = 1.7 eV on Mn and 1.4 eV on Ti)", "before_relaxation": {"source": "a guess, made by putting other elements into another crystal's structure, with its cell estimated from like compounds, by learned potentials and a fit to DFT's volumes", "space_group": "P1", "cell": {"a": 5.425, "b": 5.529, "c": 7.768, "alpha": 90.02, "beta": 90.13, "gamma": 90.06}, "sites": [["Na", "1a", 0, 0, 0], ["Mn", "1a", 0.5068, 0.9861, 0.243], ["Cm", "1a", 0.0153, 0.931, 0.4869], ["Cm", "1a", 0.4913, 0.4306, 0.4953], ["Cm", "1a", 0.5198, 0.5322, 0.0082], ["Ti", "1a", 0.0011, 0.4608, 0.746], ["Ti", "1a", 0.0063, 0.4777, 0.2335], ["Ti", "1a", 0.5126, 0.9702, 0.7583], ["O", "1a", 0.0902, 0.4588, 0.996], ["O", "1a", 0.2016, 0.2104, 0.3108], ["O", "1a", 0.2103, 0.2089, 0.6938], ["O", "1a", 0.2792, 0.7012, 0.7007], ["O", "1a", 0.2873, 0.6777, 0.2969], ["O", "1a", 0.4192, 0.9634, 0.9829], ["O", "1a", 0.5966, 0.0096, 0.5156], ["O", "1a", 0.7067, 0.2846, 0.7901], ["O", "1a", 0.7073, 0.3049, 0.2194], ["O", "1a", 0.7728, 0.7581, 0.7965], ["O", "1a", 0.814, 0.7614, 0.2108], ["O", "1a", 0.9164, 0.51, 0.5111]]}}, "notes_on_the_results": {"notes": ["Through its 8 O, Na shares faces with 2 Ti, edges with 2 Mn, 4 Cm and 2 Ti, and corners with 6 Cm and 2 Ti. Through its 6 O, Mn shares faces with 2 Cm, edges with 2 Na and 2 Cm, and corners with 2 Cm and 6 Ti. Through its 8 O, Cm1 shares faces with 2 Ti, edges with 2 Na, 2 Mn, 2 Cm and 2 Ti, and corners with 6 Cm and 2 Ti. Through its 8 O, Cm2 shares faces with 1 Mn and 1 Ti, edges with 4 Cm and 4 Ti, and corners with 4 Na, 1 Mn, 2 Cm and 1 Ti. Through its 8 O, Cm3 shares faces with 1 Mn and 1 Ti, edges with 2 Na, 2 Cm and 4 Ti, and corners with 2 Na, 1 Mn, 4 Cm and 1 Ti. Through its 6 O, Ti1 shares faces with 1 Na and 1 Cm, edges with 4 Cm, and corners with 1 Na, 1 Cm and 6 Ti (Ti–O–Ti 146 to 158°). Through its 6 O, Ti2 shares faces with 1 Na and 1 Cm, edges with 4 Cm, and corners with 1 Na, 4 Mn, 1 Cm and 2 Ti (Ti–O–Ti 150 to 152°). Through its 6 O, Ti3 shares faces with 2 Cm, edges with 2 Na and 2 Cm, and corners with 2 Mn, 2 Cm and 4 Ti (Ti–O–Ti 146 to 158°).", "The formation energy is relative to bcc Na, Mn's fitted energy, antiferromagnetic distorted double hcp Cm, Ti's fitted energy and O₂'s fitted energy.", "The relaxed crystal is itself among the listed phases, one built by analogy with a form of NaNd₃MnTi₃O₁₂.", "Occupations of the d shells' natural orbitals, out of 1 for each spin, with U = 1.7 eV on Mn and 1.4 eV on Ti: Mn, majority 0.99 × 2, 0.98, 0.97 × 2 and minority 0.11 × 2, 0.04 × 2, 0.03; Ti1, 0.29 × 2, 0.18, 0.17, 0.16 in both spins; Ti2, majority 0.31, 0.27, 0.19, 0.18, 0.16 and minority 0.31, 0.27, 0.18, 0.17 × 2; Ti3, majority 0.32, 0.26, 0.20, 0.19, 0.15 and minority 0.30, 0.26, 0.18, 0.17, 0.15."]}, "run_times": {"relaxation_and_ground_state": ["r²SCAN+U single point, 43 runs (spin-polarised): from 23 s (20 atoms, 72 k-points, light settings) to 3.8 min (40 atoms, 84 k-points) on 16 vCPUs, summing to 54 min.", "r²SCAN+U relaxation, 4 runs (spin-polarised): from 2.5 min (20 atoms, 72 k-points, 2 steps) to 5.8 min (20 atoms, 36 k-points, 14 steps) on 16 vCPUs (Intel Xeon), summing to 16 min.", "r²SCAN+U single point with band energies, 4 runs (40 atoms, spin-polarised): from 56 s (12 k-points, bands at 14 k-points) to 9.9 min (84 k-points, bands at 104 k-points) on 16 vCPUs (Intel Xeon), summing to 23 min.", "r²SCAN+U+SOC single point with band energies (40 atoms, 12 k-points, bands at 14 k-points): 9.3 min on 16 vCPUs (Intel Xeon).", "Together these used 27 vCPU-hours."]}}